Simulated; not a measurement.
{"formula": "Ca3Ga3Al2", "space_group": "Cmcm", "property": "Bader charges", "method": {"name": "r²SCAN, with Bader's analysis of the density", "program": "our DFT code", "known_error": "In our tests on over 100 crystals, our DFT code's and VASP's mean charges of an element differed by 0.01 e in the median, and by about 0.3 e at most, in perchlorates, where our DFT code's match a calculation with all the electrons."}, "notes": ["Sites are numbered by element in the order of the structure's list, and are given only where an element's atoms differ by 0.05 e or more.", "A Bader charge is not an oxidation state: in a salt it's usually smaller, and in an alloy it also counts how the atoms share the space.", "Our own script averages the atoms' charges, and gives any maximum of the density on a bond between two like atoms of a non-metal or metalloid to those atoms.", "Electrons between the atoms, as in an electride, count as an atom's unless the density has a maximum there."], "structure": {"cell": {"a": 4.449, "b": 10.969, "c": 14.854}, "sites": [["Ca", "4c", 0, 0.1295, 0.25], ["Ca", "8f", 0, 0.4159, 0.1115], ["Ga", "4c", 0, 0.8313, 0.25], ["Ga", "8f", 0, 0.1102, 0.036], ["Al", "8f", 0, 0.2884, 0.5932]], "relaxed_in": "r²SCAN", "starting_structure": "a calculated one from the Alexandria database"}, "values": {"mean_charges_e": {"Ca": 1.33, "Ga": -1.64, "Al": 0.47}, "charges_of_unlike_sites_e": {"Ga1": -1.87, "Ga2": -1.53}, "mean_basin_volumes_Å3": {"Ca": 15.2, "Ga": 32.8, "Al": 18.7}}, "ground_state": {"method": "r²SCAN", "program": "our DFT code", "energy_above_hull_meV_per_atom": 0, "magnetic_order": "none"}, "run_times": {"this_property": ["Our DFT code, r²SCAN single point with Bader charges (16 atoms, 288 k-points): 13 s on 16 vCPUs (AMD EPYC)."]}}